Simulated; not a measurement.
{"material": "amorphous SiO₂", "defect": "Nb in place of Si", "method": "These results are calculated by density functional theory, in the hybrid HSE06 unless a key names another functional. The film is modelled by 6 periodic cells, with no surface, which were chosen from 12 for a low energy, a wide gap and few dangling bonds. First the learned potential PET-MAD-S 1.6 quenched them from the melt at about 80 K/ps, with springs to keep hot anions from pairing. r²SCAN then aged each by keeping whichever of over 100 local disturbances lowered it, and r²SCAN+rVV10 relaxed it to zero stress. Plain r²SCAN then relaxed its atoms once more. Each site is a random Si atom of a cell. The film only relaxes about the defect, and isn't melted or annealed with it, so an impurity that was there during growth may be bonded otherwise. Our plane-wave PAW DFT code relaxed each charge at fixed volume and spin, first in r²SCAN (500 eV) from distorted starts and from the neighbouring charges' structures, and then in HSE06 (450 eV) from the best of those, at the k-point (¼, ¼, ¼), with Γ too for the band edges. Spin–orbit coupling and zero-point motion are left out. Charged cells have Kumagai and Oba's correction, and vertical levels that of Gake et al., both in our own code, with the film's dielectric constants from perturbation theory in r²SCAN, at Γ in one to three of its cells.", "known_error": "In our tests, mostly on vacancies, H and main-group guests in oxides and nitrides, a site's thermodynamic level in HSE06 moved by 0.05 eV in VASP at the same structures (root mean square), by 0.2 in a cell four times as large, and by 0.2 with 60% more starts, which moved a mean of six sites by 0.1. Most hardly moved, and a few by 1 eV or more. Those starts moved HSE06's vertical levels by 0.4 eV, and formation energies in both HSE06 and r²SCAN by 0.2, apart from two sites in Si₃N₄. Where we compared them, HSE06's gaps of such cells lay from about 1.5 eV under measured ones (SiO₂ and AlN) to about 1 over (Nb₂O₅), so whether a level near an edge is in a real film's gap isn't settled.", "check_against_measurements": "In HSE06, eleven vertical levels in amorphous oxides were 0.9 eV from measured absorption, photoemission and detrapping energies (root mean square), which misses our bar of 0.6, though an absorption also has the attraction that these leave out. The error in a change was 1.2 eV, against 2.1 for predicting none. HSE06's thermodynamic levels in two silicate glasses failed against redox potentials in melts: under 80% of pairs were in order, and changes were worse than predicting none. A melt compensates each charge and these cells don't, and the errors follow the defect's charge, by about 1 eV for each unit.", "warnings": ["Some of these results are doubtful; see the notes after them."], "definitions": "A level is the Fermi level at which two relaxed charges are equal in energy, whatever barrier lies between them. A vertical level keeps the atoms of its first charge, and has no attraction between electron and hole. Each method's edges are its own highest filled and lowest empty levels of the same cell with nothing added. They can be tail states, and they and the film's own traps can lie on the miscoordinated atoms that a fast quench leaves. U is the level at which a charge gains an electron less that at which it loses one. It is given only at sites where every carrier is on or beside the defect, and the spin on the Nb changes in both steps with no bond between anions made or broken, so its mean needn't be the difference of the mean levels. A carrier counts as spread if under about half of it lies in a sphere of 15 atoms' volume. So small a cell can't hold a shallow, hydrogen-like state. A state with no unpaired electron is spin-restricted. Each method has its own state of each charge, which is the lowest that it found, except that one with a spread carrier has to be 0.7 eV lower to count, and one with a carrier trapped elsewhere 0.5 eV. Charges that weren't tried can be lower, as the film itself can trap further carriers. A bond is any contact within 0.45 Å of the covalent radii's sum that no third atom bridges at over 80°. Formation energies have the Fermi level at the method's own valence edge, and exchange atoms with bcc Nb and Si. They leave out what the glass itself gained, where undoing the defect shows a gain. If the Nb held all the change, its formal valence would be the charge plus 4. An atom's spin or share is that in its Voronoi cell.", "charges_tried": ["+1", "0", "−1"], "site": "6 of 6", "place_angstrom": [6.69, 2.12, 11.11], "bonds_of_the_Si_that_was_there_in_r2scan": "O at 1.58, O at 1.61, O at 1.62, O at 1.62 Å", "the_host_cells_atoms_by_number_of_bonds_in_r2scan": {"O": {"2": 72}, "Si": {"4": 36}}, "structure_before_relaxing_made_from_the_r2scan_host": {"lattice_angstrom": [[11.895, -0.315, -0.535], [-0.315, 11.763, -0.245], [-0.535, -0.245, 11.568]], "positions_angstrom": {"O1": [7.01, 2.31, 7.44], "O2": [3.79, 7.68, 5.48], "O3": [6.27, 6.72, 5.61], "O4": [5.13, 6.77, 0.76], "O5": [3.93, 9.84, 2.13], "O6": [6.2, 2.15, 0.77], "O7": [4.77, 0.91, 2.58], "O8": [8.99, 0.63, 6.83], "O9": [10.83, 5.07, 5.82], "O10": [11.4, 1.51, 8.77], "O11": [4.18, 3.23, 3.4], "O12": [0.66, 2.2, 5.0], "O13": [10.05, 10.08, 6.47], "O14": [0.04, 6.63, 8.41], "O15": [2.13, 10.5, 0.28], "O16": [8.41, 5.44, 6.81], "O17": [2.08, 1.24, 6.97], "O18": [3.14, 10.77, 6.29], "O19": [2.69, 3.73, 0.5], "O20": [10.22, 3.77, 8.01], "O21": [8.09, 3.7, -0.16], "O22": [11.34, 9.87, 0.41], "O23": [8.19, 1.07, -0.55], "O24": [7.39, 6.51, 1.95], "O25": [7.14, 1.1, 5.07], "O26": [2.71, 5.65, 10.67], "O27": [1.07, 5.8, 0.58], "O28": [11.13, 7.71, 5.82], "O29": [10.66, 0.18, 4.89], "O30": [2.34, 1.82, 2.39], "O31": [4.39, 5.68, 4.0], "O32": [10.57, 6.44, 10.13], "O33": [2.72, 7.92, 7.86], "O34": [10.15, 0.17, 10.63], "O35": [3.76, 1.35, 0.21], "O36": [8.92, 3.07, 5.81], "O37": [5.31, 3.92, 5.64], "O38": [3.78, 5.61, 7.1], "O39": [8.96, 4.37, 2.26], "O40": [5.44, 11.28, 0.52], "O41": [9.53, -0.34, 1.28], "O42": [0.64, 4.11, 9.96], "O43": [2.88, 8.02, 0.55], "O44": [6.59, 4.36, 3.34], "O45": [10.07, 8.13, 8.19], "O46": [5.7, 10.63, 5.77], "O47": [10.46, 4.79, 0.2], "O48": [4.04, 7.93, 10.1], "O49": [5.84, 2.22, 9.77], "O50": [2.49, 10.02, 9.41], "O51": [0.55, 3.34, 7.46], "O52": [8.44, 6.0, 4.28], "O53": [2.68, 3.6, 5.96], "O54": [6.37, 9.0, 1.28], "O55": [4.45, 3.1, 7.88], "O56": [3.46, 1.0, 4.77], "O57": [0.42, 8.62, 10.13], "O58": [10.0, 2.28, 0.91], "O59": [5.52, 7.82, 3.32], "O60": [1.1, 1.72, 0.12], "O61": [11.25, 7.17, 1.14], "O62": [8.12, 10.59, 4.76], "O63": [6.15, 10.86, 3.13], "O64": [8.51, 7.96, 6.07], "O65": [1.36, 9.08, 2.39], "O66": [5.13, 0.51, 7.88], "O67": [4.7, 9.65, 8.07], "O68": [0.16, 11.23, 9.79], "O69": [-0.16, 0.5, 3.05], "O70": [0.94, 11.39, 4.85], "O71": [10.65, 9.41, 2.6], "O72": [1.41, 6.48, 6.14], "Si73": [2.58, 0.16, 5.86], "Si74": [11.22, 7.31, 8.96], "Si75": [-0.22, 8.99, 2.05], "Si76": [2.59, 9.38, 1.37], "Si77": [11.45, 6.03, 0.0], "Si78": [4.05, 4.07, 6.67], "Si79": [5.48, 10.26, 1.8], "Si80": [9.93, 8.48, 6.62], "Si81": [5.12, 0.99, 1.01], "Si82": [1.14, 10.05, 10.3], "Si83": [6.65, 11.24, 4.6], "Si84": [9.39, 3.79, 0.82], "Si85": [8.01, 1.81, 6.27], "Si86": [10.57, 10.74, 1.59], "Si87": [7.88, 6.53, 5.71], "Si88": [9.61, 0.86, 0.18], "Si89": [4.62, 10.83, 6.95], "Si90": [1.51, 4.69, 11.2], "Si91": [9.32, 11.23, 5.64], "Si92": [5.01, 7.03, 4.63], "Si93": [6.11, 7.49, 1.82], "Si94": [2.91, 6.91, 6.63], "Si95": [7.85, 5.31, 2.94], "Si96": [2.47, 2.16, 0.8], "Si97": [-0.25, 3.35, 8.85], "Si98": [0.13, 0.71, 4.62], "Si99": [1.46, 2.62, 6.36], "Si100": [9.59, 4.33, 6.61], "Si101": [5.17, 4.27, 4.07], "Si102": [5.61, 2.02, 8.21], "Si103": [-0.3, 0.79, 10.53], "Si104": [3.52, 8.88, 8.88], "Si105": [3.64, 1.73, 3.36], "Si106": [3.45, 6.96, 11.27], "Si107": [-0.07, 6.61, 6.78], "Nb108": [6.69, 2.12, 11.11]}}, "gap_in_hse06_ev": 7.48, "gap_in_r2scan_ev": 6.37, "levels": [{"charges": "+1/0", "above_valence_edge_in_hse06_ev": 4.45, "below_conduction_edge_in_hse06_ev": 3.03, "above_valence_edge_in_r2scan_ev": 3.63}, {"charges": "0/−1", "above_valence_edge_in_hse06_ev": 6.1, "below_conduction_edge_in_hse06_ev": 1.38, "above_valence_edge_in_r2scan_ev": 5.14}], "vertical_levels": [{"from_charge": "+1", "to_charge": "0", "above_valence_edge_in_hse06_ev": 5.89, "below_conduction_edge_in_hse06_ev": 1.59}, {"from_charge": "0", "to_charge": "+1", "above_valence_edge_in_hse06_ev": 2.92, "below_conduction_edge_in_hse06_ev": 4.57}, {"from_charge": "0", "to_charge": "−1", "above_valence_edge_in_hse06_ev": 7.88, "below_conduction_edge_in_hse06_ev": -0.4, "notes_on_hse06": ["Here it lies within the conduction band."]}, {"from_charge": "−1", "to_charge": "0", "above_valence_edge_in_hse06_ev": 2.77, "below_conduction_edge_in_hse06_ev": 4.71}], "u_by_charge_in_hse06_ev": {"0": 1.65}, "states_in_hse06": [{"charge": "+1", "unpaired_electrons": 0, "lowest_of_the_charges_tried_at_fermi_levels": "below 4.45 eV", "formation_energy_in_r2scan_ev": -0.46, "correction_included_in_hse06_ev": 0.58, "bonds_of_the_added_Nb": "O at 1.79, O at 1.82, O at 1.82, O at 1.84 Å", "unpaired_electrons_tried_in_either_method": [0], "starts": {"HSE06": 1, "r²SCAN": 9}, "largest_force_ev_per_angstrom": 0.021, "relaxed_positions_of_atoms_that_moved_over_0.15_angstrom": {"O2": [3.75, 7.59, 5.29], "O4": [5.28, 6.75, 0.61], "O5": [4.04, 9.67, 2.12], "O6": [6.0, 2.03, 0.97], "O7": [4.44, 0.6, 2.58], "O11": [4.51, 3.01, 3.32], "O19": [2.8, 3.76, 0.39], "O21": [8.22, 3.87, 0.0], "O26": [2.83, 5.63, 10.55], "O27": [1.22, 5.84, 0.53], "O30": [2.33, 2.05, 2.42], "O31": [4.45, 5.55, 3.87], "O39": [9.15, 4.42, 2.38], "O43": [3.0, 7.97, 0.46], "O44": [6.76, 4.34, 3.38], "O47": [10.7, 4.69, 0.27], "O49": [5.72, 2.24, 9.64], "O59": [5.58, 7.7, 3.22], "O64": [8.41, 7.97, 6.19], "O65": [1.47, 8.97, 2.36], "Si81": [4.9, 0.79, 1.07], "Si84": [9.58, 3.82, 0.96], "Si92": [5.0, 6.94, 4.52], "Si101": [5.29, 4.19, 4.02], "Si102": [5.52, 2.04, 8.03], "Si106": [3.56, 6.94, 11.15]}}, {"charge": "0", "unpaired_electrons": 1, "carriers": "on or beside the defect", "lowest_of_the_charges_tried_at_fermi_levels": "above 4.45 eV and below 6.10 eV", "formation_energy_in_r2scan_ev": 3.16, "bonds_of_the_added_Nb": "O at 1.88, O at 1.90, O at 1.90, O at 1.90 Å", "atoms_with_most_spin": [{"atom": "Nb108", "spin": 0.76}], "unpaired_electrons_tried_in_either_method": [1], "starts": {"HSE06": 1, "r²SCAN": 11}, "largest_force_ev_per_angstrom": 0.02, "relaxed_positions_of_atoms_that_moved_over_0.15_angstrom": {"O1": [6.91, 2.21, 7.56], "O2": [3.73, 7.56, 5.36], "O4": [5.26, 6.8, 0.63], "O6": [5.94, 2.22, 0.97], "O7": [4.49, 0.66, 2.56], "O11": [4.46, 3.0, 3.46], "O18": [2.97, 10.63, 6.15], "O19": [2.81, 3.81, 0.42], "O21": [8.25, 3.95, -0.07], "O23": [8.36, 1.11, -0.7], "O26": [2.82, 5.68, 10.56], "O27": [1.21, 5.9, 0.52], "O29": [10.51, 0.23, 4.89], "O30": [2.33, 2.07, 2.4], "O31": [4.45, 5.54, 3.94], "O36": [8.83, 3.04, 5.94], "O39": [9.11, 4.42, 2.36], "O44": [6.74, 4.33, 3.44], "O46": [5.55, 10.5, 5.54], "O47": [10.71, 4.76, 0.33], "O49": [5.43, 1.64, 9.69], "O56": [3.26, 0.96, 4.75], "O60": [1.09, 1.89, 0.13], "O63": [6.25, 10.95, 3.03], "O66": [4.93, 0.51, 7.43], "O68": [0.28, 11.32, 9.83], "O70": [0.75, 11.36, 4.9], "Si73": [2.43, 0.1, 5.84], "Si81": [4.98, 0.93, 1.05], "Si84": [9.53, 3.85, 0.91], "Si89": [4.49, 10.74, 6.73], "Si101": [5.29, 4.17, 4.11], "Si102": [5.42, 1.88, 8.11], "Nb108": [6.56, 2.26, 11.06]}}, {"charge": "−1", "unpaired_electrons": 0, "carriers": "on or beside the defect", "lowest_of_the_charges_tried_at_fermi_levels": "above 6.10 eV", "formation_energy_in_r2scan_ev": 8.3, "correction_included_in_hse06_ev": 0.27, "bonds_of_the_added_Nb": "O at 1.72, O at 1.86, O at 1.96, O at 2.03, Si at 2.59 Å", "other_minima": [{"uncorrected_energy_over_this_in_hse06_ev": 0.47, "unpaired_electrons": 2}], "unpaired_electrons_tried_in_either_method": [0, 2], "starts": {"HSE06": 2, "r²SCAN": 21}, "largest_force_ev_per_angstrom": 0.023, "relaxed_positions_of_atoms_that_moved_over_0.15_angstrom": {"O6": [5.75, 3.77, 0.79], "O7": [4.91, 0.93, 2.34], "O11": [4.34, 3.15, 3.41], "O13": [9.9, 10.08, 6.65], "O17": [2.21, 1.25, 6.83], "O19": [2.73, 3.67, 0.37], "O21": [8.43, 3.84, -0.01], "O23": [8.04, 1.2, 0.04], "O27": [1.26, 5.85, 0.51], "O28": [10.99, 7.74, 5.93], "O29": [10.75, 0.06, 5.01], "O34": [10.0, 0.29, 10.79], "O35": [3.67, 1.21, 0.08], "O39": [9.14, 4.47, 2.44], "O40": [5.38, 11.12, 0.4], "O41": [9.53, -0.42, 1.42], "O44": [6.75, 4.39, 3.49], "O45": [9.96, 8.06, 8.33], "O47": [10.84, 4.64, 0.48], "O49": [5.69, 2.34, 9.63], "O51": [0.53, 3.19, 7.46], "O52": [8.46, 6.17, 4.33], "O53": [2.57, 3.67, 5.86], "O55": [4.31, 3.1, 7.74], "O56": [3.59, 0.9, 4.6], "O58": [10.1, 2.24, 1.26], "O64": [8.36, 7.98, 6.25], "O68": [0.01, 11.22, 9.93], "O72": [1.31, 6.6, 6.13], "Si73": [2.68, 0.15, 5.72], "Si77": [11.61, 5.96, 0.07], "Si80": [9.8, 8.48, 6.78], "Si81": [5.2, 0.94, 0.7], "Si84": [9.61, 3.78, 1.05], "Si88": [9.52, 0.92, 0.46], "Si102": [5.51, 2.07, 8.08], "Si103": [-0.43, 0.82, 10.67], "Si105": [3.8, 1.68, 3.21], "Nb108": [6.25, 2.55, 11.39]}}], "notes_on_the_results": {"warnings": ["HSE06 often shares a hole between two O in silica, as at five of our six sites of Al there, where spin resonance finds it on one."]}}